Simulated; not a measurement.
{"formula": "Sb2TeSe2", "space_group": "Pnma", "property": "refractive index and optical absorption", "method": {"name": "r²SCAN with spin–orbit coupling, by independent particles, with the shift that would give HSE06's gap without the coupling, and without excitons, local fields or phonons", "program": "dft", "known_error": "In our tests it missed 15 measured gaps of compounds of Tl, Pb or Bi by 0.4 eV on average, mostly too low, and eight refractive indices were 4% too high."}, "notes": ["Each transition is smeared by 0.1 eV, which limits how well an onset is placed.", "The remaining notes are on the crystal's structure and ground state.", "Without spin–orbit coupling, a narrow gap in r²SCAN+rVV10 of a compound of Sb, Te, Hg or Tl can be too wide as well as too narrow."], "caution": "The crystal's structure or ground state is in some doubt; see the notes after the results.", "values": {"refractive_index_at_long_wavelengths": 5.57, "electronic_permittivity": 31.0, "refractive_index_at_589_nm": 3.75, "refractive_index_at_589_nm_by_polarisation": {"along a": 4.53, "along b": 2.88, "along c": 4.61}, "birefringence_at_long_wavelengths": 3.349, "birefringence_at_589_nm": 1.732, "abbe_number": null, "onset_of_direct_absorption_at_1_per_μm_eV": 0.52, "onset_above_band_gap_eV": 0.17, "onset_of_direct_absorption_at_10_per_μm_eV": 0.7, "direct_absorption_at_589_nm_per_μm": 49, "efficiency_of_an_ideal_solar_cell_0.5_μm_thick_by_direct_absorption_percent": 7.1}, "structure": {"cell": {"a": 8.672, "b": 5.703, "c": 12.73}, "sites": [["Sb", "4c", 0.1565, 0.25, 0.094], ["Sb", "4c", 0.1473, 0.25, 0.7719], ["Te", "4c", 0.3723, 0.25, 0.9305], ["Se", "4c", 0.3705, 0.25, 0.2387], ["Se", "4c", 0.399, 0.25, 0.5992]], "relaxed_in": "r²SCAN+rVV10", "starting_structure": "a calculated one from the Alexandria database"}, "ground_state": {"method": "r²SCAN+rVV10", "program": "dft", "energy_above_hull_meV_per_atom": 92, "magnetic_order": "none"}, "notes_on_the_results": {"notes": ["Every transition is moved up by 0.19 eV, which without the coupling would make the least direct gap 0.51 eV, as in HSE06. The coupling narrows r²SCAN's least direct gap by 0.03 eV, to 0.29 eV, which the shift makes 0.48 eV. It narrows r²SCAN's band gap by 0.01 eV, and the same change turns the 0.36 eV in HSE06 into 0.35 eV.", "Some polarisation reaches 1 per μm at 0.50 eV, and at 0.65 eV all of them do, a spread of 0.15 eV. By axis, it is first reached at 0.65 eV along a, 0.50 eV along b and 0.53 eV along c.", "Up to 7 eV, the mean ε₂, smoothed by 0.1 eV, has peaks of 36 at 0.9 eV and 21 at 2.7 eV.", "Light of 589 nm lies above the direct gap, so the index there is the real part of a complex one, which we haven't tested and which can change fast with the wavelength. The mean index doesn't rise from 656 nm to 486, where it is 3.90 and 3.86, so it has no Abbe number.", "Sunlight (AM1.5G) offers 67.7 mA/cm² above the band gap of 0.35 eV, of which a film 500 nm thick on a mirror, with no reflection at its front, absorbs 66.0 by direct transitions. With only the radiative loss of a perfect absorber with that gap, a film's efficiency would be 7.1%.", "Without the coupling, by the same functional and shift, absorption would reach 1 per μm at 0.54 eV, which is 0.18 eV above its band gap of 0.36 eV; the spread between polarisations would be 0.17 eV; at 589 nm the absorption would be 48 per μm and the index 3.66; a film's efficiency would be 7.7%.", "The onsets share the error of HSE06's gap. In our tests on 27 semiconductors to which it gave under 1 eV, HSE06 missed the measured gap by 0.2 eV on average.", "The remaining notes are on the crystal's structure and ground state.", "Another structure of this formula, one from the Materials Project in space group R3m, whose strongest bonds, judged by their lengths, form layers, lies 83 meV per atom below the crystal.", "The ground state's band edges weren't searched for again with spin–orbit coupling, so its gap with that may be too wide."]}, "run_times": {"this_property": ["r²SCAN single point, 2 runs (20 atoms): 17 s (16 k-points) and 28 s (60 k-points) on 4 vCPUs (AMD EPYC).", "r²SCAN single point with band energies, 4 runs (20 atoms, 36 k-points): from 14 s (bands at 14 k-points) to 27 s (bands at 50 k-points) on 16 vCPUs (AMD EPYC), summing to 94 s.", "HSE06 single point with band energies, 4 runs (20 atoms, 45 k-points): from 55 s (bands at 11 k-points) to 83 s (bands at 10 k-points) on 32 vCPUs (AMD EPYC), summing to 4.4 min.", "r²SCAN+SOC single point with band energies (20 atoms, 45 k-points, with a search for the band edges over many further k-points): 50 s on 16 vCPUs (AMD EPYC).", "r²SCAN+SOC ground state and band symmetries (20 atoms, 48 k-points): 8.9 min on 16 vCPUs (AMD EPYC).", "r²SCAN+SOC single point with independent-particle optics (20 atoms, 72 k-points, 576-point k-mesh for the optics, 530 bands): 15 min on 16 vCPUs (AMD EPYC).", "r²SCAN single point with independent-particle optics (20 atoms, 72 k-points, 576-point k-mesh for the optics, 265 bands): 2.2 min on 16 vCPUs (AMD EPYC).", "r²SCAN single point with independent-particle optics (20 atoms, 48 k-points, 24-point k-mesh for the optics, 265 bands, k·p interpolation between the k-points): 3.1 min on 4 vCPUs (AMD EPYC).", "Together these used 10 vCPU-hours."]}}